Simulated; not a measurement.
{"material": "amorphous SiO₂/largely crystalline HfO₂ with an oxide layer of Pa, at 3.6×10¹⁴ cations/cm²", "family": "thinner and thicker dipole layers between amorphous silica and largely crystalline hafnia", "design": {"dopant": "Pa", "codopant": null, "share": 50, "cations": 4}, "added_cations_1e14_per_cm2": {"Pa": 3.63}, "method": "Learned potentials made this structure. NEP89 quenched the two films, and PET-MAD relaxed them, and then, with every mass set to 25 u, melted the middle of the stack at 5000 K, held it at 3200 K for 4.5 ps, cooled it to 1400 K in 9 ps and then to 100 K, and relaxed it. r²SCAN at 500 eV (PAW, Γ point, dipole correction) then relaxed it for up to 12 steps, towards 0.12 eV/Å. Atoms tagged 0 stayed where the potentials put them, and those tagged 2 moved as one body. The undoped stacks' and crystalline oxides' values were calculated beforehand in the DFT code, with the same PAW files. A threshold shift is the vacuum step of a blank, which is the same stack with a layer of HfO₂, less this stack's. The blank's layer has as many cations as this one. What HSE06 adds to the blank is taken from a blank with eight. No cell was tested for whether bonds still join the silica to the hafnia.", "check_against_measurements": "At this dose the method failed its check. With La, Al and Y, mean shifts from the blank were 0.165 V off, where predicting no shift gives 0.166, though the three came out in the measured order. From the stack with no layer, which wasn't the check's zero, they were 0.05 V off. The measured values were interpolated or scaled from other doses, and the other elements and quantities are unchecked at this one. No measured shift was compared for Pa.", "limits": "There is no silicon channel, gate metal or fixed charge, and the layer was put at the interface by hand. The potentials have no explicit long-range electrostatics. PET-MAD's energies favour large dipoles more than r²SCAN's do, so it probably exaggerates differences between layers. The slab's free faces can set its gap. The melt's height is fixed by an assumed volume for each oxide, which the added thickness mostly repeats.", "note": "This is one small glass. Its step scatters from glass to glass by 0.6 to 1.2 V, depending on the layer, so only the mean of many is a prediction. A state's shares are as the DFT code divides it among the atoms, and another division would give other shares.", "zero_of_the_shifts": "The blank only adds HfO₂ to HfO₂, which should shift nothing, yet its vacuum step lies 0.21 ± 0.05 V from that of the stack with no layer, for an unknown cause. So the zero of these shifts is unsure by about that much, and those from the blank were mostly more negative than the measured ones.", "threshold_shift_of_all_cells_V": {"mean": -0.233, "standard_error": 0.067, "cells": 126, "mean_from_the_stack_with_no_layer": -0.027}, "r2SCAN": {"vacuum_step_hafnia_less_silica_eV": -1.308, "slab_gap_eV": 2.697, "highest_filled_state_shares": {"O": 0.92, "Si": 0.01, "Hf": 0.03, "Pa": 0.04}, "lowest_empty_state_shares": {"O": 0.13, "Si": 0.0, "Hf": 0.02, "Pa": 0.85}, "threshold_shift_V": -0.534, "largest_force_left_eV_per_angstrom": 0.06, "dopants": {"Pa": {"effective_coordination_number": 5.32, "oxygen_bond_angstrom": 2.193, "share_of_its_oxygens_on_Si": 0.22, "share_of_its_oxygens_on_Hf": 0.83}}, "Si_O_Si_bridges": 43, "oxygens_on_one_Si": 10, "O_O_bonds": 0}, "structure_from_the_learned_potentials": {"cell_angstrom": [10.5, 10.5, 28.0], "elements": "O Si O Si O O O Si Si Si Si O O O O O O O Si O O O O O O O O Si Si O O O Si Si Si Si O O O O O Si O Si Si O O Si O O O Si Si Si O O Si O O O O O O O O O O Si Si O O Si O O O Hf Hf O O O O Hf Hf O O Hf O O O Hf Hf O Hf O O O O O O Hf Hf Hf O Hf Hf O O O O O O O O O Hf Hf Hf O O O O Hf Hf O O O Hf O O Hf O Hf Hf O Hf O O O O Hf O O O O O O O O O Pa O O Pa Pa O Pa O O", "tags": "00011100100010000111001100100010110000110000111000011111110011111011111012211122112222122111112111222211121111111112222122222211112121212212222211111111111111", "positions_angstrom": [[5.39, 8.342, 5.74], [2.246, 3.444, 5.824], [2.34, 6.485, 7.808], [3.508, 9.032, 10.751], [8.886, 4.618, 10.579], [5.876, 9.784, 12.473], [1.194, 2.421, 5.106], [0.856, 8.887, 6.322], [7.449, 4.237, 9.921], [4.861, 2.137, 6.438], [2.404, 6.354, 6.179], [0.125, 1.775, 7.431], [9.779, 9.049, 10.226], [1.341, 10.381, 5.885], [5.27, 7.155, 8.055], [6.27, 3.005, 6.45], [5.158, 4.375, 8.298], [3.985, 2.701, 10.356], [2.748, 1.66, 10.688], [4.97, 8.642, 10.151], [3.773, 2.955, 5.531], [7.704, 4.504, 8.334], [9.656, 6.819, 11.924], [3.556, 7.719, 19.01], [3.962, 6.274, 5.81], [1.108, 8.76, 7.92], [2.408, 8.105, 10.03], [6.443, 4.4, 7.303], [5.823, 9.786, 6.353], [7.312, 9.922, 5.764], [7.661, 0.078, 10.489], [1.628, 7.661, 5.584], [5.591, 5.531, 12.083], [7.385, 10.159, 12.051], [0.986, 2.712, 8.411], [5.941, 8.342, 8.911], [6.418, 5.698, 6.311], [5.719, 9.681, 7.982], [3.228, 0.112, 10.645], [5.884, 8.859, 17.052], [4.353, 1.982, 7.989], [0.433, 1.247, 5.928], [5.031, 0.62, 5.88], [8.786, 10.09, 6.317], [9.751, 8.437, 11.777], [3.609, 8.594, 12.313], [0.425, 9.015, 12.713], [1.553, 7.498, 8.821], [9.752, 8.802, 6.054], [9.444, 0.815, 5.465], [1.853, 4.984, 5.488], [8.679, 0.284, 14.598], [10.429, 5.067, 10.173], [5.115, 8.402, 12.878], [8.285, 8.868, 12.32], [2.2, 2.236, 12.069], [10.395, 5.706, 12.877], [6.549, 2.82, 9.81], [0.121, 3.906, 9.058], [8.699, 10.322, 7.933], [7.518, 8.264, 9.216], [4.488, 2.828, 13.532], [0.73, 6.506, 14.011], [0.384, 6.487, 9.463], [1.616, 1.777, 9.541], [2.088, 3.343, 7.422], [0.776, 4.944, 11.626], [8.468, 9.605, 9.408], [5.018, 2.952, 9.154], [7.824, 0.751, 13.204], [8.327, 2.683, 18.425], [5.295, 6.881, 6.453], [8.183, 9.426, 18.439], [7.725, 0.613, 22.89], [7.396, 9.363, 21.076], [7.24, 4.188, 17.4], [7.577, 7.548, 17.673], [0.734, 7.696, 19.309], [10.165, 0.618, 22.839], [4.868, 9.369, 20.88], [8.056, 3.36, 15.644], [2.904, 3.893, 12.959], [1.034, 4.113, 21.365], [2.474, 4.112, 22.892], [4.915, 7.617, 22.838], [8.87, 5.863, 22.465], [0.328, 3.226, 16.813], [7.724, 4.113, 22.894], [2.147, 2.363, 21.078], [10.348, 2.341, 18.637], [10.031, 3.184, 14.937], [9.626, 0.733, 17.558], [10.394, 6.035, 18.609], [8.402, 5.589, 18.364], [2.474, 0.612, 22.891], [6.031, 0.535, 19.233], [6.079, 2.135, 17.23], [0.909, 0.677, 19.266], [7.397, 2.364, 21.078], [3.619, 5.862, 22.466], [3.62, 9.361, 22.465], [6.284, 4.114, 21.367], [9.513, 4.559, 13.575], [4.377, 5.937, 18.844], [10.321, 9.422, 18.434], [2.146, 9.363, 21.077], [5.874, 4.255, 18.973], [6.176, 7.424, 19.206], [7.566, 0.665, 15.729], [0.635, 4.174, 19.236], [0.925, 9.335, 16.786], [3.866, 10.491, 17.673], [6.936, 6.174, 16.353], [3.467, 5.202, 14.598], [4.379, 9.644, 15.818], [1.033, 0.613, 21.366], [8.87, 2.363, 22.467], [10.165, 4.118, 22.836], [10.119, 2.37, 20.881], [1.166, 5.942, 16.994], [7.725, 7.613, 22.891], [1.034, 7.613, 21.363], [8.87, 9.363, 22.466], [2.474, 7.611, 22.89], [10.118, 9.372, 20.88], [10.118, 5.872, 20.88], [4.862, 9.156, 18.827], [5.564, 4.103, 15.993], [4.035, 5.154, 11.894], [5.276, 5.989, 15.148], [2.147, 5.861, 21.077], [7.635, 0.783, 17.762], [6.284, 7.613, 21.366], [5.145, 8.084, 14.495], [6.283, 0.612, 21.365], [5.018, 0.688, 14.933], [7.397, 5.862, 21.079], [10.165, 7.618, 22.836], [3.291, 4.216, 18.622], [3.619, 2.362, 22.467], [4.869, 2.369, 20.883], [4.914, 4.117, 22.838], [4.915, 0.614, 22.838], [4.868, 5.872, 20.882], [1.469, 3.655, 14.459], [9.127, 9.268, 14.866], [4.182, 6.134, 16.878], [9.551, 7.616, 17.42], [2.718, 9.085, 14.928], [0.721, 8.572, 14.88], [5.831, 7.128, 12.234], [6.442, 5.161, 10.771], [4.357, 2.254, 18.438], [6.095, 2.485, 14.7], [9.951, 1.268, 14.531], [2.38, 4.438, 16.41], [6.142, 4.966, 13.529], [3.343, 2.514, 16.669]]}, "structure_after_r2SCAN": {"cell_angstrom": [10.5, 10.5, 28.0], "elements": "O Si O Si O O O Si Si Si Si O O O O O O O Si O O O O O O O O Si Si O O O Si Si Si Si O O O O O Si O Si Si O O Si O O O Si Si Si O O Si O O O O O O O O O O Si Si O O Si O O O Hf Hf O O O O Hf Hf O O Hf O O O Hf Hf O Hf O O O O O O Hf Hf Hf O Hf Hf O O O O O O O O O Hf Hf Hf O O O O Hf Hf O O O Hf O O Hf O Hf Hf O Hf O O O O Hf O O O O O O O O O Pa O O Pa Pa O Pa O O", "tags": "00011100100010000111001100100010110000110000111000011111110011111011111012211122112222122111112111222211121111111112222122222211112121212212222211111111111111", "positions_angstrom": [[5.39, 8.342, 5.74], [2.246, 3.444, 5.824], [2.34, 6.485, 7.808], [3.496, 9.055, 10.718], [8.881, 4.701, 10.572], [5.807, 9.875, 12.352], [1.194, 2.421, 5.106], [0.856, 8.887, 6.322], [7.421, 4.384, 9.931], [4.861, 2.137, 6.438], [2.404, 6.354, 6.179], [0.125, 1.775, 7.431], [9.771, 9.197, 10.25], [1.341, 10.381, 5.885], [5.27, 7.155, 8.055], [6.27, 3.005, 6.45], [5.158, 4.375, 8.298], [3.949, 2.714, 10.344], [2.719, 1.673, 10.676], [4.967, 8.588, 10.172], [3.773, 2.955, 5.531], [7.704, 4.504, 8.334], [9.701, 7.001, 11.848], [3.499, 8.249, 18.734], [3.962, 6.274, 5.81], [1.108, 8.76, 7.92], [2.394, 8.114, 10.028], [6.443, 4.4, 7.303], [5.823, 9.786, 6.353], [7.312, 9.922, 5.764], [7.586, 0.148, 10.407], [1.628, 7.661, 5.584], [5.546, 5.583, 11.992], [7.323, 10.269, 11.976], [0.986, 2.712, 8.411], [5.941, 8.342, 8.911], [6.418, 5.698, 6.311], [5.719, 9.681, 7.982], [3.247, 0.139, 10.618], [5.818, 9.412, 16.884], [4.353, 1.982, 7.989], [0.433, 1.247, 5.928], [5.031, 0.62, 5.88], [8.786, 10.09, 6.317], [9.721, 8.623, 11.808], [3.536, 8.661, 12.288], [0.301, 9.199, 12.834], [1.553, 7.498, 8.821], [9.752, 8.802, 6.054], [9.444, 0.815, 5.465], [1.853, 4.984, 5.488], [8.585, 0.611, 14.471], [10.417, 5.102, 10.133], [5.012, 8.593, 12.913], [8.2, 8.965, 12.283], [2.139, 2.315, 12.018], [10.403, 5.912, 12.825], [6.487, 2.988, 9.956], [0.121, 3.906, 9.058], [8.699, 10.322, 7.933], [7.518, 8.285, 9.232], [4.256, 3.087, 13.548], [0.712, 6.687, 13.988], [0.358, 6.51, 9.417], [1.602, 1.758, 9.524], [2.088, 3.343, 7.422], [0.789, 5.062, 11.603], [8.447, 9.65, 9.402], [4.999, 2.974, 9.166], [7.733, 0.922, 13.054], [8.224, 3.213, 18.283], [5.295, 6.881, 6.453], [8.117, 9.93, 18.244], [7.609, 1.166, 22.706], [7.281, 9.916, 20.892], [7.202, 4.702, 17.195], [7.498, 8.082, 17.407], [0.605, 8.246, 19.119], [10.05, 1.171, 22.655], [4.753, 9.922, 20.696], [8.037, 3.78, 15.577], [2.738, 4.083, 12.763], [0.919, 4.666, 21.181], [2.358, 4.665, 22.707], [4.8, 8.171, 22.654], [8.755, 6.416, 22.281], [0.32, 3.772, 16.674], [7.609, 4.666, 22.71], [2.032, 2.916, 20.893], [10.235, 2.9, 18.482], [9.94, 3.499, 14.865], [9.526, 1.299, 17.371], [10.31, 6.57, 18.421], [8.318, 6.141, 18.146], [2.359, 1.165, 22.707], [5.932, 1.104, 19.056], [5.984, 2.575, 17.008], [0.777, 1.218, 19.094], [7.281, 2.917, 20.894], [3.504, 6.415, 22.282], [3.505, 9.914, 22.281], [6.169, 4.668, 21.182], [9.43, 4.82, 13.466], [4.335, 6.491, 18.599], [10.232, 9.995, 18.291], [2.031, 9.916, 20.893], [5.778, 4.725, 18.767], [6.106, 7.936, 18.982], [7.471, 1.113, 15.555], [0.52, 4.728, 19.067], [0.826, 9.914, 16.655], [3.763, 10.989, 17.527], [6.872, 6.676, 16.101], [3.434, 5.543, 14.334], [4.165, 10.025, 15.717], [0.918, 1.166, 21.182], [8.755, 2.917, 22.283], [10.05, 4.671, 22.651], [10.004, 2.923, 20.697], [1.111, 6.517, 16.815], [7.61, 8.166, 22.706], [0.919, 8.166, 21.179], [8.754, 9.916, 22.282], [2.359, 8.165, 22.705], [10.003, 9.925, 20.695], [10.003, 6.425, 20.696], [4.806, 9.713, 18.652], [5.522, 4.549, 15.848], [4.025, 5.21, 11.67], [5.272, 6.326, 14.856], [2.031, 6.415, 20.892], [7.547, 1.292, 17.577], [6.169, 8.166, 21.181], [5.037, 8.483, 14.529], [6.168, 1.166, 21.18], [4.906, 0.969, 14.749], [7.282, 6.415, 20.895], [10.05, 8.171, 22.652], [3.214, 4.781, 18.404], [3.504, 2.915, 22.283], [4.754, 2.922, 20.698], [4.799, 4.67, 22.654], [4.8, 1.168, 22.653], [4.753, 6.425, 20.697], [1.405, 3.982, 14.318], [9.014, 9.623, 14.858], [4.114, 6.57, 16.596], [9.5, 8.119, 17.136], [2.53, 9.249, 14.898], [0.556, 8.714, 15.025], [5.65, 7.114, 12.639], [6.485, 5.486, 10.683], [4.322, 2.855, 18.294], [5.912, 2.817, 14.618], [9.827, 1.628, 14.359], [2.327, 4.993, 16.135], [6.137, 4.875, 13.35], [3.296, 3.054, 16.563]]}, "run_times": ["melt and quench of 2 cells with the learned potential PET-MAD, 64 runs (158 atoms): 2,570 to 5,644 s each on 4 vCPUs (AMD EPYC, Intel Xeon).", "r²SCAN relaxation, 128 runs (158 atoms): 248 to 4,506 s each on 16 vCPUs (AMD EPYC, Intel Xeon).", "HSE06 single point, 4 runs (158 atoms): 393 to 903 s each on 16 vCPUs (AMD EPYC, Intel Xeon)."]}